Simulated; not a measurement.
{"formula": "BaCuTe2O7", "space_group": "Ama2", "property": "orbital make-up of the electronic states", "method": {"name": "r²SCAN, with Löwdin's projections of the states", "program": "our DFT code", "known_error": "In our tests on 61 crystals, our DFT code and VASP agreed within 0.05 eV on a centre and 1 point on a share nine times in ten, but another choice of orbitals often changes a share by 10 to 60% of itself, and typically moves a centre by 0.1 eV, or by 0.3 for an early metal's d and 0.7 for a metal's p."}, "notes": ["Our DFT code projects the states on free atoms' orbitals, made orthogonal by Löwdin's method, and our own script averages over energy, so counts and shares are approximate.", "A shell's centre is the mean energy of the middle 80% of its filled states, over all its element's atoms, and its marks are the means around their 10% and 90% points. Its count includes its share of the bonds, so a formally empty shell has one too.", "What a shell has below the lowest energy that is counted, as in the 2s bands of N, O and F, is left out, so its count can be short.", "Energies are from the valence-band top, and states are counted down to −12 eV, or −17 for Ba 5p and Te 5s. A shell may have gaps between its marks, so its centre is a mean and needn't be a level. Weight in a distant band can pull a mark far out, and the centre too.", "The shares of the highest filled and the lowest empty state are means over any states that are degenerate with them. Those within 0.3 eV can differ, since a flatter band nearby can outweigh that state.", "The rest of the states lies in shells that aren't named, such as most elements' outer s, or in no orbital, as between the atoms. Most metals' empty p shells aren't projected on, so their neighbours' counts and shares take in part of that weight.", "The empty d shell of Ba is projected on for the shares, and not for the counts.", "The d shell of Ba is wide enough to take in part of the neighbours' states, so its weight in the filled states can be too high.", "These states are calculated without spin–orbit coupling, which would split Ba 5p and Te 5p.", "The remaining notes are on the crystal's structure and ground state.", "r²SCAN can choose the wrong magnetic order, or give one to a crystal that really has none."], "caution": "The crystal's structure or ground state is in some doubt; see the notes after the results.", "values": {"filled_shells": {"Ba 5p": {"electrons_per_atom": 5.9, "centre_eV": -10.81, "lower_mark_eV": -11.0, "upper_mark_eV": -9.7}, "Cu 3d": {"electrons_per_atom": 9.2, "centre_eV": -1.89, "lower_mark_eV": -4.4, "upper_mark_eV": -0.5}, "Te 5s": {"electrons_per_atom": 1.0, "centre_eV": -9.44, "lower_mark_eV": -11.5, "upper_mark_eV": -2.3}, "Te 5p": {"electrons_per_atom": 1.6, "centre_eV": -5.42, "lower_mark_eV": -7.9, "upper_mark_eV": -2.0}, "O 2p": {"electrons_per_atom": 5.1, "centre_eV": -3.14, "lower_mark_eV": -6.8, "upper_mark_eV": -1.1}}, "shares_within_0.3_eV_of_the_valence_band_top_percent": {"O 2p": 50, "Cu 3d": 43, "Te 5p": 2, "Ba 5d": 1, "the rest": 5}, "shares_within_0.3_eV_of_the_conduction_band_bottom_percent": {"Cu 3d": 59, "O 2p": 30, "Te 5p": 3, "Te 5s": 1, "Ba 5d": 1, "the rest": 6}, "shares_of_the_highest_filled_state_percent": {"O 2p": 62, "Cu 3d": 33, "Ba 5d": 1, "the rest": 4}, "shares_of_the_lowest_empty_state_percent": {"Cu 3d": 55, "O 2p": 29, "Te 5p": 4, "Te 5s": 4, "the rest": 7}}, "structure": {"cell": {"a": 5.492, "b": 15.6, "c": 7.226}, "sites": [["Ba", "4b", 0.25, 0.2094, 0], ["Cu", "4b", 0.25, 0.1317, 0.4908], ["Te", "4b", 0.25, 0.4224, 0.7407], ["Te", "4b", 0.25, 0.4289, 0.2448], ["O", "4a", 0, 0, 0.1331], ["O", "4b", 0.25, 0.3665, 0.4991], ["O", "4b", 0.25, 0.4811, 0.9738], ["O", "8c", 0.0023, 0.3435, 0.8109], ["O", "8c", 0.0073, 0.1449, 0.6879]], "relaxed_in": "r²SCAN", "starting_structure": "a measured one from the Crystallography Open Database"}, "ground_state": {"method": "r²SCAN", "program": "our DFT code", "energy_above_hull_meV_per_atom": 0, "magnetic_order": "antiferromagnetic"}, "notes_on_the_results": {"notes": ["The highest energy at which Ba 5p holds most of the states is −10.33 eV, with no empty range between that and the next filled states.", "The remaining notes are on the crystal's structure and ground state.", "Without a U, the gap in r²SCAN of a compound with moments on an open d shell can be several times too narrow."]}, "run_times": {"this_property": ["Our DFT code, r²SCAN single point with density of states, 2 runs (44 atoms, 48 k-points, 405-point k-mesh for the density of states, spin-polarised): 16 min each on 16 vCPUs (AMD EPYC).", "Of these, the runs added for the analysis of the shells (methods run: r²SCAN) used 4.2 vCPU-hours.", "Of these, the runs added for the analysis of the band edges (methods run: r²SCAN) used 4.3 vCPU-hours.", "A calculation may also rest on runs that weren't added for it."]}}